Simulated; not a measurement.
{"conductor": "Ni2Al3 (D513)", "space_group": "P-3m1 (164)", "shape": "a free-standing (11-20) film", "atoms_in_the_bare_cut's_repeat": "Al6Ni4", "nominal_thickness_nm_at_r²SCAN's_lattice": 0.4, "series": ["The (11-20) films of Ni2Al3 (D513)"], "about": "The ballistic conductance counts the channels that are open along the current, with the atoms at rest. It's the most that this perfect periodic structure could pass, with ideal contacts, and isn't a resistivity: a real line conducts far less once it's longer than a mean free path, and roughness can scatter its surface's states most.", "method": "Plane-wave PAW DFT in VASP, in r²SCAN, PBEsol and RPBE, at 450 eV, with the datasets Al and Ni, about 15 Å of vacuum and no dipole correction. The structure is r²SCAN's, and in PBEsol and RPBE it's scaled evenly to that method's own bulk volume, without being relaxed again. The self-consistent run, which gives the work function, has a Gaussian smearing of 0.06 eV, and k-points that span 60 Å or more. In its fixed potential we took the bands and their slopes at 1236 k-points in r²SCAN, on a mesh that is 3 times as fine near the Fermi level. Our own script then continued each level linearly across its cell of that mesh, found the chemical potential at 300 K, and averaged the number of open channels over the electrons' energies. The bulk's values are calculated likewise, along the same direction. The nominal thickness is that of a layer that holds the conductor's atoms at the bulk's mean volume for an atom. The excess energy is at 0 K, over as much of the bulk crystal as its atoms make. 1 fΩ m² is 10⁻¹⁵ Ω m², and one quantum is 77.5 µS.", "structure_found_by": "It's a flat cut through the crystal. It keeps r²SCAN's bulk lattice along its plane, in the shortest repeat. PBEsol relaxed all its atoms, both as cut and from a shaken start with no symmetry. The shaken one ended no lower, to within 5 meV, so r²SCAN then relaxed the other. Longer repeats and other packings weren't searched, so it needn't be the lowest form, and a real film might reconstruct or break up. r²SCAN's relaxation has 0.1 eV of smearing, and k-points that span 40 Å or more. With those it also tried a start with parallel moments and one with mixed signs. No moment of 0.1 μB stayed that lowers the cell by 3 meV, so the final runs start with no spin.", "tests": "Our sums gave free electrons' exact conductance within 1% in one, two and three dimensions, but they can miscount at a node or a small gap, usually upwards, unless the mesh there is very fine. Several metals' bulk conductances are within about 1% of those that a second code, our DFT code, gave by another method, and CoSi's and CuAl2's within 3%. A finer mesh moved most tested bulks' by at most about 1%. In seven films, of Cu, Ru, Mo, NiAl, MoP, CoSi and NbAs, a cutoff of 600 eV, 5 Å more vacuum, denser k-points or a finer mesh for the bands moved r²SCAN's conductance by at most 1.1%, its excess energy by 0.4% and its work function by 0.03 eV (0.7%). ", "lab_check": "The conductance hasn't been checked against measurements. The work functions missed our check, on 24 clean faces of ten elements, in films of 1.5 nm or more, against Derry, Kern and Worth's recommended values (as arXiv:1902.07811 quotes them). On average r²SCAN's were 0.28 eV (5.9%) off, PBEsol's 0.20 eV (4.2%) and RPBE's 0.41 eV (8.7%), mostly too low, where our mark was 5%. Their changes between faces were 38 to 43% off, against a mark of 35%, though about 89% had the right sign.", "results": {"r²SCAN": {"ballistic_conductance_along": {"[0001]": {"in_quanta_of_2e2_over_h_per_nm_of_width": 5.26, "per_area_of_the_cross_section_per_fOhm_m2": 1.02, "the_bulk's_per_fOhm_m2": 0.427, "over_the_bulk's": 2.38, "quanta_with_the_chemical_potential_shifted_by_eV": {"-0.2": 6.27, "-0.1": 6.18, "+0.1": 4.98, "+0.2": 4.77}, "conductivity_over_the_bulk's_if_all_states_had_one_lifetime": 1.72}, "[1-100]": {"in_quanta_of_2e2_over_h_per_nm_of_width": 5.69, "per_area_of_the_cross_section_per_fOhm_m2": 1.1, "the_bulk's_per_fOhm_m2": 0.575, "over_the_bulk's": 1.92, "quanta_with_the_chemical_potential_shifted_by_eV": {"-0.2": 6.52, "-0.1": 6.54, "+0.1": 5.13, "+0.2": 4.69}, "conductivity_over_the_bulk's_if_all_states_had_one_lifetime": 1.29}}, "density_of_states_at_the_chemical_potential_per_eV_and_atom_of_the_conductor": 0.706, "the_bulk's_density_of_states": 0.245, "work_function_eV": 4.7, "excess_energy_eV_per_atom": 0.79, "excess_energy_per_nominal_surface_J_m2": 1.88}, "PBEsol": {"lengths_scaled_by": 1.0001, "ballistic_conductance_along": {"[0001]": {"in_quanta_of_2e2_over_h_per_nm_of_width": 5.86, "per_area_of_the_cross_section_per_fOhm_m2": 1.13, "the_bulk's_per_fOhm_m2": 0.462, "over_the_bulk's": 2.45, "quanta_with_the_chemical_potential_shifted_by_eV": {"-0.2": 6.21, "-0.1": 6.31, "+0.1": 5.26, "+0.2": 4.92}, "conductivity_over_the_bulk's_if_all_states_had_one_lifetime": 1.74}, "[1-100]": {"in_quanta_of_2e2_over_h_per_nm_of_width": 6.08, "per_area_of_the_cross_section_per_fOhm_m2": 1.18, "the_bulk's_per_fOhm_m2": 0.605, "over_the_bulk's": 1.95, "quanta_with_the_chemical_potential_shifted_by_eV": {"-0.2": 6.44, "-0.1": 6.59, "+0.1": 5.35, "+0.2": 4.82}, "conductivity_over_the_bulk's_if_all_states_had_one_lifetime": 1.29}}, "density_of_states_at_the_chemical_potential_per_eV_and_atom_of_the_conductor": 0.855, "the_bulk's_density_of_states": 0.273, "work_function_eV": 4.67, "excess_energy_eV_per_atom": 0.792, "excess_energy_per_nominal_surface_J_m2": 1.88}, "RPBE": {"lengths_scaled_by": 1.017, "ballistic_conductance_along": {"[0001]": {"in_quanta_of_2e2_over_h_per_nm_of_width": 5.52, "per_area_of_the_cross_section_per_fOhm_m2": 1.05, "the_bulk's_per_fOhm_m2": 0.449, "over_the_bulk's": 2.34, "quanta_with_the_chemical_potential_shifted_by_eV": {"-0.2": 5.95, "-0.1": 6.0, "+0.1": 4.97, "+0.2": 4.68}, "conductivity_over_the_bulk's_if_all_states_had_one_lifetime": 1.64}, "[1-100]": {"in_quanta_of_2e2_over_h_per_nm_of_width": 5.81, "per_area_of_the_cross_section_per_fOhm_m2": 1.11, "the_bulk's_per_fOhm_m2": 0.584, "over_the_bulk's": 1.89, "quanta_with_the_chemical_potential_shifted_by_eV": {"-0.2": 6.18, "-0.1": 6.22, "+0.1": 5.04, "+0.2": 4.51}, "conductivity_over_the_bulk's_if_all_states_had_one_lifetime": 1.25}}, "density_of_states_at_the_chemical_potential_per_eV_and_atom_of_the_conductor": 0.865, "the_bulk's_density_of_states": 0.286, "work_function_eV": 4.48, "excess_energy_eV_per_atom": 0.662, "excess_energy_per_nominal_surface_J_m2": 1.52}}, "agreement_on_the_conductance_per_area": {"[0001]": {"range_across_methods_as_percent_of_their_mean": 11, "it_is": "above the bulk's in every method"}, "[1-100]": {"range_across_methods_as_percent_of_their_mean": 7, "it_is": "above the bulk's in every method"}}, "inside_the_film": {"about": "In r²SCAN. The shares of the conductance along [0001] weigh each state by its projections on the atoms' spheres, which favour d orbitals.", "layers": 2, "spacings_of_the_top_layers_in_the_bulk_and_here_A": [[2.0, 1.916]], "percent_of_the_conductance_by_layer_from_the_top": [["Al3Ni2", 50.0], ["Al3Ni2", 50.0]]}, "structure_in_r²SCAN": {"repeat_A": [[4.8657, 0.0, 0.0], [0.0, 6.9292, 0.0]], "currents'_directions": {"[0001]": [1.0, 0.0, 0.0], "[1-100]": [0.0, 1.0, 0.0]}, "atoms_A": [["Ni", 4.163, 1.118, 7.589], ["Ni", 0.703, 5.811, 7.589], ["Al", 1.714, 1.111, 7.556], ["Al", 3.152, 5.819, 7.556], ["Al", 0.0, 3.465, 7.419], ["Ni", 4.163, 4.582, 9.411], ["Ni", 0.703, 2.347, 9.411], ["Al", 1.714, 4.575, 9.444], ["Al", 3.152, 2.354, 9.444], ["Al", 0.0, 0.0, 9.581]]}, "run_times": ["r²SCAN relaxation of a bulk crystal, in VASP, 2 runs (5 atoms): 68 to 247 s each on 16 vCPUs (AMD EPYC).", "r²SCAN bands of a bulk crystal, in VASP (5 atoms): 416 s on 32 vCPUs (AMD EPYC).", "PBEsol relaxation of a bulk crystal, in VASP, 2 runs (5 atoms): 26 to 65 s each on 16 vCPUs (Intel Xeon).", "PBEsol bands of a bulk crystal, in VASP (5 atoms): 139 s on 32 vCPUs (AMD EPYC).", "RPBE relaxation of a bulk crystal, in VASP, 2 runs (5 atoms): 31 to 54 s each on 16 vCPUs (AMD EPYC).", "RPBE bands of a bulk crystal, in VASP (5 atoms): 192 s on 32 vCPUs (AMD EPYC).", "PBEsol relaxation of a film, in VASP, 2 runs (10 atoms): 203 to 296 s each on 16 vCPUs (AMD EPYC, Intel Xeon).", "r²SCAN relaxation of a film, in VASP (10 atoms): 234 s on 16 vCPUs (Intel Xeon).", "r²SCAN single point of a film, in VASP, 2 runs (10 atoms): 528 to 928 s each on 16 vCPUs (AMD EPYC, Intel Xeon).", "r²SCAN bands of a film, in VASP (10 atoms): 19,224 s on 16 vCPUs (AMD EPYC).", "r²SCAN single point of a bulk crystal, in VASP (5 atoms): 814 s on 16 vCPUs (AMD EPYC).", "PBEsol bands of a film, in VASP (10 atoms): 2,843 s on 16 vCPUs (AMD EPYC).", "PBEsol single point of a bulk crystal, in VASP (5 atoms): 214 s on 16 vCPUs (AMD EPYC).", "RPBE bands of a film, in VASP (10 atoms): 2,811 s on 16 vCPUs (AMD EPYC).", "RPBE single point of a bulk crystal, in VASP (5 atoms): 335 s on 16 vCPUs (AMD EPYC)."]}